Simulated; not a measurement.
{"formula": "LaZrGe3", "space_group": "P6_3/mmc", "property": "Bader charges", "method": {"name": "r²SCAN, with Bader's analysis of the density", "program": "our DFT code", "known_error": "In our tests on over 100 crystals, our DFT code's and VASP's mean charges of an element differed by 0.01 e in the median, and by about 0.3 e at most, in perchlorates, where our DFT code's match a calculation with all the electrons."}, "notes": ["A Bader charge is not an oxidation state: in a salt it's usually smaller, and in an alloy it also counts how the atoms share the space.", "Our own script averages the atoms' charges, and gives any maximum of the density on a bond between two like atoms of a non-metal or metalloid to those atoms.", "Electrons between the atoms, as in an electride, count as an atom's unless the density has a maximum there."], "structure": {"cell": {"a": 6.447, "c": 6.194}, "sites": [["La", "2c", "1/3", "2/3", 0.25], ["Zr", "2a", 0, 0, 0], ["Ge", "6h", 0.797, 0.594, 0.25]], "relaxed_in": "r²SCAN", "starting_structure": "a calculated one from the Alexandria database"}, "values": {"mean_charges_e": {"La": 1.58, "Zr": 1.28, "Ge": -0.95}, "mean_basin_volumes_Å3": {"La": 22.7, "Zr": 15.6, "Ge": 24.4}}, "ground_state": {"method": "r²SCAN", "program": "our DFT code", "energy_above_hull_meV_per_atom": 2, "magnetic_order": "none"}, "run_times": {"this_property": ["Our DFT code, r²SCAN single point with Bader charges (10 atoms, 8×8×8 k-mesh): 19 s on 4 vCPUs (AMD EPYC)."]}}